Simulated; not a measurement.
{"title": "Co-reactant's ligand exchange, on α-cristobalite SiO₂(101) with 4.9 single silanols per nm²: first WF₆ binds at O–H and loses F as HF; and in this step AcOH replaces the grafted group's F with OAc, releasing HF", "sort": "co-reactant's ligand exchange", "process": "Steps of this sort occur in a co-reactant's half-cycle of atomic layer deposition. These molecules and this surface are one of many combinations that were calculated for comparison, and need not be a working process.", "equation": "O–WF₅* + AcOH → O–WF₄(OAc)* + HF", "notation": "A star marks what is bound to the surface. The atoms before a grafted atom count the surface's hydrogens that its ligands have taken, and it may be bonded to more.", "surface": "α-cristobalite SiO₂(101) with 4.9 single silanols per nm², carrying the product of O–H* + WF₆ → O–WF₅* + HF. Its W atom is bonded to one O of the face's own", "molecules": ["WF₆, tungsten hexafluoride", "AcOH, acetic acid", "HF, hydrogen fluoride"], "series": [{"series": "on α-cristobalite SiO₂(101) with 4.9 single silanols per nm²: first WF₆ binds at O–H and loses F as HF; and in this step HY replaces the grafted group's F with Y, releasing HF", "what_changes": "the molecule HY", "here": "AcOH"}], "method": {"slab": "The slab was cut from the bulk crystal, with two sheets of tetrahedra. Its lowest layers are held at the bulk's places, and their cut bonds are capped with H. Its top was annealed with the learned potential PET-MAD-S 1.6, and r²SCAN+rVV10 then chose among several forms. The cell has r²SCAN+rVV10's own lattice constants. For this record DFT relaxed all but the 40 held atoms of the slab's 117 (WSi₃₂H₁₅O₆₄F₅), in a periodic cell of 12.86 by 12.86 Å at 99° (1.63 nm²) that is 25 Å high. Any DFT that went into making the slab beforehand, as for its lattice constants, was done in our DFT code, another plane-wave PAW code.", "dft": "Plane-wave PAW DFT in VASP 6.6.1, with a cutoff of 500 eV, the Γ point alone, Gaussian smearing of 0.01 eV and a dipole correction. Each gas is one molecule in a box, at the same cutoff. The PAW datasets are VASP's C_GW_new, F_GW_new, H_GW, O_GW_new, Si and W_sv_GW, whose projectors are applied in real space on slabs. Structures were converged on r²SCAN+rVV10's own forces, to 0.03 eV/Å unless a doubt says otherwise, by our optimiser, in which a learned potential only chooses the next point. Each energy is then a single point from a fresh start, with its total moment held at a whole number. Where a closed shell on a slab had orbitals that polarise easily, or a narrow gap, a start with opposed moments was tried too, and a triplet if that won, if the gap was narrow or, in r²SCAN+rVV10, if one atom had filled and empty levels close together. A molecule with a small gap was tried at other total moments. Other methods began from r²SCAN+rVV10's moments, and on a slab kept an open shell's total. The lowest state is given, and that search can miss a lower one. The values in HSE06-D3(BJ), rev-vdW-DF2 and RPBE are such single points on r²SCAN+rVV10's structures, and not those methods' own minima or saddles. RPBE has no dispersion term, so can put a state that dispersion binds, as it does a large adsorbed molecule, far too high. Short launches in RPBE start each run, seed its spins, and print the charges of r²SCAN+rVV10's orbitals, which they then hold still. Their energies and forces, of which VASP can warn, aren't used.", "search": "Paths were searched with the potential PET-MAD (PET-MAD-S 1.6, learned from r²SCAN without spin), with D3(BJ) added. From 8 choices of reacting atoms it relaxed 224 poses with the bonds half made, tried to climb from 32 of them to saddles, and drove the bonds from 20 other starts, and found 23 paths, repeats included. The choices were of these sorts: at the grafted W, with the molecule's hydrogen going straight to the F; at the grafted W, with the acid's other oxygen binding. A second learned potential made 192 further searches for saddles and relaxed 200 poses of the adsorbed gas. The path that is given began as the second potential's proposal. 6 of the lowest paths were then tried in DFT. The record gives one that runs downhill from the gas if there is one, and otherwise the lowest, preferring those without side reactions. Each saddle has a negative curvature in DFT, and was followed down on both sides. A lower path, or another reaction altogether, may exist. Any barrier between the gas and the path's start wasn't searched for in DFT.", "clusters": "A value “on a cluster” is the slab's in HSE06-D3(BJ), plus the named method's less HSE06-D3(BJ)'s on C2H5F5O3W, which is cut from each structure around the reacting atoms, with H on its 1 cut bonds. A gas is its own cluster. Those runs are PySCF's, all-electron and scalar-relativistic (X2C), with density fitting and no counterpoise correction. The functionals are in x2c-TZVPPall with added diffuse functions, and the VV10 and rVV10 terms are evaluated on densities that were converged without them. Whatever the cluster leaves out, such as most of a molecule's binding by dispersion, stays the hybrid's. As a test of the cut, the change from r²SCAN+rVV10 to HSE06-D3(BJ) in the barrier differs by 0.02 eV between cluster and slab, or 2% of that value. In six other cases, ωB97M-V's values on a cluster lay a mean 0.07 eV (6%) from its values on the whole slab in our DFT code, mostly binding more, and 0.19 eV (25%) for one adsorption.", "zero_point_terms": "They are harmonic, from the vibrations of 15 atoms at and around the reacting bonds, with all the others held. Each is for r²SCAN+rVV10's own states, and needn't suit a method whose value is between others. DFT's are from central differences of 0.03 Å, which soften the turning of an X–H, so that a free H₂'s or HF's reads up to about 200i cm⁻¹. "}, "known_errors": ["This sort of step missed our check against measurements. Against 4 measured apparent activation energies, of silanes with silica's OH and of water with Al–CH₃, with zero-point terms added, r²SCAN+rVV10 was off by 0.27 eV on average (31% of their mean size), and too low in 2. On the same structures the error was 0.26 eV (30%) in HSE06-D3(BJ), 0.28 eV (33%) in rev-vdW-DF2, 0.48 eV (56%) in RPBE. Of 5 differences over 0.3 eV between those cases, r²SCAN+rVV10 had the right sign in 3, and was off by 0.45 eV (55%) on average. One reference was measured in supercritical CO₂, and one is our slope through two measured rates. No barrier of a metal precursor, or on a nitride, was checked. As a rough test of energies, one molecule's ligand exchanges in r²SCAN+rVV10 released this share of a whole cycle's measured heat, which includes the film's condensation: 72% for Al₂O₃. These checks, and any counts of repeated searches, are from calculations in our DFT code, another code. On our DFT code's structures for 81 cases, VASP's barriers and energies differed from that code's by a mean 0.016 eV in r²SCAN+rVV10 (1.4% of their mean size), by 0.009 eV or less in HSE06-D3(BJ) and RPBE (under 1%), and by 0.031 eV in rev-vdW-DF2 (3%). In the 38 quickest of 64 cases that were repeated whole, r²SCAN+rVV10's values differed by a median 0.013 eV (1%). But three of those searches ended with another path or site, and had values up to fourfold, or 1.5 eV, apart.", "In 97 random steps of this kind, searched with one potential, a second search with twice the tries found a path more than 0.1 eV lower, or one with no barrier, in 16, where barriers averaged 0.9 eV. Three slower ones hadn't ended, and neither search can find a mechanism that wasn't among its routes.", "In our DFT code, a finer k-mesh moved barriers and reaction energies by under 0.01 eV on average (under 1%), and by 0.17 eV at most.", "Energies are electronic ones, extrapolated to no smearing, with no zero-point, thermal or entropy terms and no spin–orbit coupling. They hold for this slab and coverage, and the slab's size wasn't varied for this case."], "doubts": ["Some of these results are doubtful; see the notes after them."], "reacting_bonds": {"site_and_mechanism": "at the grafted W, with the acid's other oxygen binding", "bonds_to_form": ["H125–F116", "W112–O120"], "bonds_to_break": ["O121–H125"], "bonds_free_to_break_or_stay": ["W112–F116"]}, "outcome": "One saddle was found on the path. The path's largest rise is from the adsorbed complex to the products apart.", "values": [{"quantity": "barrier", "definition": "The energy of the saddle less that of the adsorbed complex. The path itself starts 0.38 eV above the latter, and no barrier between those two was calculated.", "eV": {"r²SCAN+rVV10": 1.04, "HSE06-D3(BJ)": 1.17, "rev-vdW-DF2": 1.08, "RPBE": 1.34, "ωB97M-V on a cluster": 1.19}, "agreement": "The slab's 3 methods with dispersion span 0.13 eV, or 12% of r²SCAN+rVV10's value.", "zero_point_term_to_add_eV": {"r²SCAN+rVV10": -0.05}}, {"quantity": "saddle's energy from the gas", "definition": "The energy of the saddle less that of the reactants apart. It's negative where the saddle lies below the gas's level.", "eV": {"r²SCAN+rVV10": 0.07, "HSE06-D3(BJ)": 0.21, "rev-vdW-DF2": 0.18, "RPBE": 1.09, "ωB97M-V on a cluster": 0.24}, "agreement": "The slab's 3 methods with dispersion agree on the sign, and span 0.14 eV. RPBE, without dispersion, has the same sign as r²SCAN+rVV10.", "zero_point_term_to_add_eV": {"r²SCAN+rVV10": -0.01}}, {"quantity": "reverse barrier", "definition": "The energy of the saddle less that of the path's end.", "eV": {"r²SCAN+rVV10": 0.46, "HSE06-D3(BJ)": 0.53, "rev-vdW-DF2": 0.47, "RPBE": 0.48, "ωB97M-V on a cluster": 0.51}, "agreement": "The slab's 3 methods with dispersion span 0.07 eV, or 15% of r²SCAN+rVV10's value.", "zero_point_term_to_add_eV": {"r²SCAN+rVV10": -0.01}}, {"quantity": "largest rise", "definition": "Each method's own largest rise from one state to a later one, between the reactants and the products, among the states that it calculated. In r²SCAN+rVV10 it's from the adsorbed complex to the products apart.", "eV": {"r²SCAN+rVV10": 1.19, "HSE06-D3(BJ)": 1.17, "rev-vdW-DF2": 1.1, "RPBE": 1.34, "ωB97M-V on a cluster": 1.19}, "agreement": "The slab's 3 methods with dispersion span 0.09 eV, or 8% of r²SCAN+rVV10's value.", "zero_point_term_to_add_eV": {"r²SCAN+rVV10": -0.14}}, {"quantity": "adsorption energy", "definition": "The energy of the adsorbed complex less that of the reactants apart. It's negative where the gas binds, before it reacts. Only places near the reacting sites were searched.", "eV": {"r²SCAN+rVV10": -0.97, "HSE06-D3(BJ)": -0.96, "rev-vdW-DF2": -0.89, "RPBE": -0.25, "ωB97M-V on a cluster": -0.95}, "agreement": "The slab's 3 methods with dispersion agree on the sign, and span 0.08 eV, or 8% of r²SCAN+rVV10's value. RPBE, without dispersion, has the same sign as r²SCAN+rVV10.", "zero_point_term_to_add_eV": {"r²SCAN+rVV10": 0.04}}, {"quantity": "reaction energy", "definition": "The energy of the products apart less that of the reactants apart. It's negative where the step releases energy. The surface after was relaxed from this path's end, and may not be in its lowest form.", "eV": {"r²SCAN+rVV10": 0.22, "HSE06-D3(BJ)": 0.16, "rev-vdW-DF2": 0.21, "RPBE": 0.62, "ωB97M-V on a cluster": 0.19}, "agreement": "The slab's 3 methods with dispersion agree on the sign, and span 0.06 eV, or 27% of r²SCAN+rVV10's value. RPBE, without dispersion, has the same sign as r²SCAN+rVV10.", "zero_point_term_to_add_eV": {"r²SCAN+rVV10": -0.1}}, {"quantity": "reaction energy to the lowest product found", "definition": "The same equation's energy, to the lowest product of a separate search over sites and conformers, which a learned potential proposed and DFT relaxed. No path to that product was calculated. This case's series take this value. Its route or site, before it relaxed: at the grafted W, with the acid's other oxygen binding. In it W112 is bonded to O105, F113, F114, F115, F117, O120, O121 and C119; O120 is bonded to C119 and W112; O121 is bonded to C119 and W112. It's the lower of the two in r²SCAN+rVV10, but in RPBE the product of the plain reaction energy lies lower.", "eV": {"r²SCAN+rVV10": 0.04, "HSE06-D3(BJ)": 0.13, "rev-vdW-DF2": 0.1, "RPBE": 0.72}, "agreement": "The slab's 3 methods with dispersion agree on the sign, and span 0.09 eV. RPBE, without dispersion, has the same sign as r²SCAN+rVV10."}, {"quantity": "reaction energy before anything leaves", "definition": "The energy of the path's end less that of the reactants apart.", "eV": {"r²SCAN+rVV10": -0.39, "HSE06-D3(BJ)": -0.33, "rev-vdW-DF2": -0.29, "RPBE": 0.61, "ωB97M-V on a cluster": -0.28}, "agreement": "The slab's 3 methods with dispersion agree on the sign, and span 0.10 eV, or 26% of r²SCAN+rVV10's value. RPBE, without dispersion, has the opposite sign to r²SCAN+rVV10.", "zero_point_term_to_add_eV": {"r²SCAN+rVV10": 0.0}}, {"quantity": "desorption energy of what leaves", "definition": "The energy of the products apart less that of the path's end. It includes the surface's relaxation afterwards, and no barrier to it was searched for.", "eV": {"r²SCAN+rVV10": 0.61, "HSE06-D3(BJ)": 0.48, "rev-vdW-DF2": 0.5, "RPBE": 0.01, "ωB97M-V on a cluster": 0.47}, "agreement": "The slab's 3 methods with dispersion agree on the sign, and span 0.13 eV, or 21% of r²SCAN+rVV10's value.", "zero_point_term_to_add_eV": {"r²SCAN+rVV10": -0.11}}], "rate_constants": {"about": "log₁₀ of rates in s⁻¹ over one saddle at one site, by harmonic transition-state theory. Each takes its method's energies, and r²SCAN+rVV10's quantum vibrations of the atoms that the zero-point terms cover, with those under 50 cm⁻¹ raised to that. The spread is that of the methods with dispersion. It isn't the whole error, since tunnelling, other paths, anharmonic motion and the other atoms' entropy are left out. None is given where a barrier is too low for the theory, or from a molecule that the method binds by under 3kT. They haven't been checked against measurements, and aren't rates of growth or etching.", "tables": [{"of": "From the gas over the saddle. It's for a free site and an ideal gas at 1 Torr, and holds while adsorbed molecules mostly desorb again. None is given where they would mostly fill the site. The products lie above this saddle, so the whole step can be far slower.", "rates": [{"celsius": 100, "log10_per_second": {"r²SCAN+rVV10": null, "HSE06-D3(BJ)": -3.6, "rev-vdW-DF2": -3.3, "RPBE": -15.4, "ωB97M-V on a cluster": -4.0}}, {"celsius": 200, "log10_per_second": {"r²SCAN+rVV10": -1.5, "HSE06-D3(BJ)": -3.0, "rev-vdW-DF2": -2.8, "RPBE": -12.4, "ωB97M-V on a cluster": -3.3}, "spread_in_decades": 1.8}, {"celsius": 300, "log10_per_second": {"r²SCAN+rVV10": -1.4, "HSE06-D3(BJ)": -2.6, "rev-vdW-DF2": -2.4, "RPBE": -10.3, "ωB97M-V on a cluster": -2.9}, "spread_in_decades": 1.5}, {"celsius": 400, "log10_per_second": {"r²SCAN+rVV10": -1.2, "HSE06-D3(BJ)": -2.3, "rev-vdW-DF2": -2.1, "RPBE": -8.9, "ωB97M-V on a cluster": -2.5}, "spread_in_decades": 1.3}]}, {"of": "From the adsorbed complex over the saddle. The molecule can desorb instead, so this doesn't rank gases by how readily they react. The products lie above this saddle, so the whole step can be far slower.", "rates": [{"celsius": 100, "log10_per_second": {"r²SCAN+rVV10": -1.8, "HSE06-D3(BJ)": -3.6, "rev-vdW-DF2": -2.4, "RPBE": -5.9, "ωB97M-V on a cluster": -3.8}, "spread_in_decades": 2.0}, {"celsius": 200, "log10_per_second": {"r²SCAN+rVV10": 1.0, "HSE06-D3(BJ)": -0.5, "rev-vdW-DF2": 0.5, "RPBE": -2.3, "ωB97M-V on a cluster": -0.6}, "spread_in_decades": 1.6}, {"celsius": 300, "log10_per_second": {"r²SCAN+rVV10": 2.7, "HSE06-D3(BJ)": 1.6, "rev-vdW-DF2": 2.4, "RPBE": 0.1, "ωB97M-V on a cluster": 1.4}, "spread_in_decades": 1.3}, {"celsius": 400, "log10_per_second": {"r²SCAN+rVV10": 4.0, "HSE06-D3(BJ)": 3.0, "rev-vdW-DF2": 3.7, "RPBE": 1.7, "ωB97M-V on a cluster": 2.9}, "spread_in_decades": 1.1}]}, {"of": "Backwards from the path's end over the saddle. The molecule can desorb instead, so this doesn't rank gases by how readily they react.", "rates": [{"celsius": 100, "log10_per_second": {"r²SCAN+rVV10": 6.0, "HSE06-D3(BJ)": 5.0, "rev-vdW-DF2": 5.9, "RPBE": null, "ωB97M-V on a cluster": 5.3}, "spread_in_decades": 1.0}, {"celsius": 200, "log10_per_second": {"r²SCAN+rVV10": 7.2, "HSE06-D3(BJ)": 6.5, "rev-vdW-DF2": 7.1, "RPBE": null, "ωB97M-V on a cluster": 6.7}, "spread_in_decades": 0.7}, {"celsius": 300, "log10_per_second": {"r²SCAN+rVV10": 8.0, "HSE06-D3(BJ)": 7.4, "rev-vdW-DF2": 8.0, "RPBE": null, "ωB97M-V on a cluster": 7.6}, "spread_in_decades": 0.6}, {"celsius": 400, "log10_per_second": {"r²SCAN+rVV10": 8.6, "HSE06-D3(BJ)": 8.1, "rev-vdW-DF2": 8.5, "RPBE": null, "ωB97M-V on a cluster": 8.2}, "spread_in_decades": 0.5}]}]}, "notes": ["HSE06-D3(BJ)'s exact exchange is on VASP's coarser grid (PRECFOCK = Fast). "], "states": {"about": "All of these are r²SCAN+rVV10's, unless a key names another method. An atom's number is its place in the cell, and a bonded neighbour is any atom within about 1.3 times the sum of the covalent radii, which at a saddle can be a mere contact. Energies count from the surface before the step, with any arriving gas far away. An imaginary wavenumber is from DFT's curvature along a direction that the optimiser's model gave, so its size is roughly a lower limit. Stiff vibrations are the harmonic ones above 1300 cm⁻¹, of the atoms around the reacting bonds alone. A slab's gap and edges are those of the whole thin slab at its k-points, surface states and underside included, so they aren't the material's own. Where a molecule has no bound empty level, its LUMO is a state of its box. The dipole is the whole cell's, and is positive where its positive end is on top. Bader's charges are from VASP's smooth valence density, in basins that critic2 found, and in tests lay up to 0.23 e from those of our DFT code (about 6% of Si's, and 10% of H's). ", "in_order": [{"state": "the surface before the step", "is": "a minimum", "lengths_Å": {"W112–F116": 1.84}, "bonded_neighbours_Å": {"W112": "O105 1.83, F114 1.84, F116 1.84, F113 1.85, F115 1.86, F117 1.87", "F116": "W112 1.84"}, "bader_charges_e": {"W112": 3.39, "F116": -0.58}, "gap_eV": {"r²SCAN+rVV10": 3.35, "HSE06-D3(BJ)": 4.51}, "band_edges_from_the_vacuum_eV": {"r²SCAN+rVV10": {"highest_filled": -8.51, "lowest_empty": -5.16}, "HSE06-D3(BJ)": {"highest_filled": -9.41, "lowest_empty": -4.9}}, "dipole_e_Å": -0.3}, {"state": "the arriving gas", "is": "a molecule of C₂H₄O₂", "lengths_Å": {"O121–H125": 0.97}, "bonded_neighbours_Å": {"O120": "C119 1.20", "O121": "H125 0.97, C119 1.36", "H125": "O121 0.97"}, "bader_charges_e": {"O120": -1.21, "O121": -1.2, "H125": 0.65}, "homo_lumo_gap_eV": {"r²SCAN+rVV10": 6.02, "HSE06-D3(BJ)": 7.21}}, {"state": "the adsorbed complex", "is": "a minimum off the path, the lowest that was found with the gas whole, which may lie at another site", "energy_eV": -0.97, "lengths_Å": {"O121–H125": 0.99, "H125–O99": 1.69, "O120–H101": 1.71}, "bonded_neighbours_Å": {"O99": "H103 0.97, Si75 1.64", "H101": "O97 0.98", "O120": "C119 1.23", "O121": "H125 0.99, C119 1.32", "H125": "O121 0.99"}, "bader_charges_e": {"O99": -1.49, "H101": 0.69, "O120": -1.24, "O121": -1.25, "H125": 0.7, "sum over the atoms from the gas": 0.02}, "gap_eV": {"r²SCAN+rVV10": 2.79, "HSE06-D3(BJ)": 3.98}, "dipole_e_Å": -0.14}, {"state": "the path's start", "is": "a minimum", "energy_eV": -0.59, "lengths_Å": {"H125–F116": 1.63, "W112–O120": 2.2, "O121–H125": 0.99, "W112–F116": 1.94}}, {"state": "the saddle", "is": "a saddle", "energy_eV": 0.07, "lengths_Å": {"H125–F116": 1.04, "W112–O120": 1.97, "O121–H125": 1.33, "W112–F116": 2.66}, "angles_deg": {"O121–H125–F116": 167, "W112–F116–H125": 99, "F116–W112–O120": 68}, "bonded_neighbours_Å": {"W112": "O105 1.82, O120 1.97, F113 1.84, F114 1.86, F115 1.87, F117 1.87", "F116": "H125 1.04", "O120": "C119 1.31, W112 1.97", "O121": "C119 1.24", "H125": "F116 1.04"}, "bader_charges_e": {"W112": 3.34, "F116": -0.79, "O120": -1.19, "O121": -1.19, "H125": 0.73}, "gap_eV": {"r²SCAN+rVV10": 3.15, "HSE06-D3(BJ)": 4.31}, "dipole_e_Å": -0.01}, {"state": "the path's end", "is": "a minimum", "energy_eV": -0.39, "lengths_Å": {"H125–F116": 0.98, "W112–O120": 1.92, "O121–H125": 1.53, "W112–F116": 3.62}, "stiff_vibrations_per_cm": [1386, 1450, 1461, 1707, 2947, 3029, 3095, 3166], "bonded_neighbours_Å": {"W112": "O105 1.84, O120 1.92, F117 1.84, F115 1.85, F113 1.86, F114 1.87", "F116": "H125 0.98", "O120": "C119 1.34, W112 1.92", "O121": "C119 1.22", "H125": "F116 0.98"}, "bader_charges_e": {"W112": 3.34, "F116": -0.82, "O120": -1.14, "O121": -1.2, "H125": 0.79}, "gap_eV": {"r²SCAN+rVV10": 2.93, "HSE06-D3(BJ)": 4.07}, "dipole_e_Å": 0.03}, {"state": "the surface after the step", "is": "a minimum", "lengths_Å": {"W112–O120": 1.87}, "stiff_vibrations_per_cm": [1377, 1451, 1457, 1829, 3034, 3104, 3158], "bonded_neighbours_Å": {"W112": "O105 1.83, O120 1.87, F117 1.85, F113 1.86, F114 1.87, F115 1.89", "O120": "C119 1.40, W112 1.87", "O121": "C119 1.19"}, "bader_charges_e": {"W112": 3.33, "O120": -1.07, "O121": -1.15}, "gap_eV": {"r²SCAN+rVV10": 3.17, "HSE06-D3(BJ)": 4.29}, "band_edges_from_the_vacuum_eV": {"r²SCAN+rVV10": {"highest_filled": -7.97, "lowest_empty": -4.79}, "HSE06-D3(BJ)": {"highest_filled": -8.87, "lowest_empty": -4.58}}, "dipole_e_Å": -0.04}, {"state": "the leaving gas", "is": "a molecule of HF", "lengths_Å": {"H125–F116": 0.92}, "stiff_vibrations_per_cm": [4059], "bonded_neighbours_Å": {"F116": "H125 0.92", "H125": "F116 0.92"}, "bader_charges_e": {"F116": -0.77, "H125": 0.77}, "homo_lumo_gap_eV": {"r²SCAN+rVV10": 9.72, "HSE06-D3(BJ)": 10.73}}]}, "structures": {"about": "Positions in Å of the reacting groups and the atoms that hold them, with the vacuum along +z. The slab is periodic in its plane, so two bonded atoms may be printed a cell apart. The minima and saddles are r²SCAN+rVV10's."}, "notes_on_the_results": {"doubts": ["Another proposed path, which might be lower, came to nothing in DFT. The path has a hump, at which no saddle was found."]}, "run_times": ["search for the lowest product with the learned potential PET-MAD and D3(BJ), 2 runs (119 to 125 atoms): 458 to 667 s each on 16 vCPUs (AMD EPYC, Intel Xeon).", "first guesses at the step's saddles with the learned potential PET-MAD and D3(BJ), 2 runs (119 to 125 atoms): 563 to 653 s each on 16 vCPUs (AMD EPYC).", "relaxations with a learned potential, and not DFT, 3 runs (117 to 125 atoms): 26 to 47 s each on one shared H100.", "checks of the proposed structures with the learned potential PET-MAD and D3(BJ), 3 runs (119 to 125 atoms): 50 to 1,324 s each on 8 vCPUs (AMD EPYC, Intel Xeon).", "search for the step's paths with the learned potential PET-MAD and D3(BJ) (125 atoms): 5,039 s on 16 vCPUs (AMD EPYC).", "searches for saddles and their ends with a learned potential, and not DFT, 3 runs (125 atoms): 43 to 329 s each on one shared H100.", "single points of a molecule or a capped cluster in HSE06-D3(BJ), ωB97M-V, r²SCAN+rVV10, in a triple-zeta basis, in PySCF, 4 runs (2 to 14 atoms): 7 to 145 s each on 8 vCPUs (AMD EPYC).", "single points of a molecule or a capped cluster in HSE06-D3(BJ), ωB97M-V, r²SCAN+rVV10, in a triple-zeta basis, in PySCF, 3 runs (16 atoms): 168 to 182 s each on 16 vCPUs (AMD EPYC, Intel Xeon)."]}